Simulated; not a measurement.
{"formula": "Y4GeO8", "space_group": "Pnma", "property": "point defect", "of": {"defect": "O vacancy", "site": ["O", "4c", 0.1214, 0.25, 0.7764]}, "method": {"name": "r²SCAN supercell at one k-point, searched from several starting structures in PBEsol, corrected for its size, and set against HSE06's band edges", "program": "VASP 6.6.1, with our DFT code for the band edges and the permittivity, and pydefect 0.10.1 for the correction", "known_error": "Seven anion vacancies' levels were 0.6 eV from measured ones on average; formation energies were 0.5 eV off for Schottky and Frenkel pairs, nearly all in halides, and a like calculation of neutral oxygen vacancies was 0.8 eV off."}, "notes": ["The remaining notes are on the crystal's structure and ground state.", "The gap in r²SCAN is typically 20 to 30% too narrow, by our tests."], "caution": "Some of these results are doubtful; see the notes after them.", "values": {"host_band_gap_eV": 5.0, "stable_charges": [2, 1, 0], "further_charges_may_be_stable": true, "transition_levels": [{"charges": "+2/+1", "above_valence_band_eV": 3.18, "below_conduction_band_eV": 1.82}, {"charges": "+1/0", "above_valence_band_eV": 4.02, "below_conduction_band_eV": 0.98}], "formation_energy_with_fermi_level_at_valence_band_top_eV": {"+2": -3.25, "+1": -0.07, "0": 3.95}, "formation_energy_with_fermi_level_in_mid_gap_eV": 1.75, "growth_for_these_energies": {"favours_the_defect": "most", "chemical_potentials_from_elements_at_0_K_eV": {"O": -3.04}, "in_equilibrium_with": ["elemental Ge", "solid Y₂O₃ from the Materials Project"]}, "opposite_growth": {"chemical_potentials_from_elements_at_0_K_eV": {"O": -1.1}, "in_equilibrium_with": ["O₂ gas at 1000 K and 1 bar"], "adds_to_formation_energy_eV": 1.94}, "unpaired_electrons": {"+2": 0, "+1": 1, "0": 0}, "capture_of_a_carrier": {"charge_before": 1, "captures": "hole", "zero_phonon_line_eV": 3.18, "relaxation_energy_eV": 1.16, "mean_phonon_energy_meV": 50, "huang_rhys_factor": 23.0, "classical_barrier_to_nonradiative_capture_eV": 0.88, "emission_peak_if_radiative_eV": 2.02, "emission_width_at_300_K_eV": 0.66}}, "structure": {"cell": {"a": 18.201, "b": 7.098, "c": 5.438}, "sites": [["Y", "4c", 0.0202, 0.25, 0.0251], ["Y", "4c", 0.2157, 0.25, 0.0289], ["Y", "8d", 0.0975, 0.0067, 0.531], ["Ge", "4c", 0.3205, 0.25, 0.491], ["O", "4c", 0.1215, 0.25, 0.2767], ["O", "4c", 0.1214, 0.25, 0.7764], ["O", "4c", 0.3356, 0.25, 0.8132], ["O", "4c", 0.4016, 0.25, 0.3114], ["O", "8d", 0.0095, 0.5258, 0.2575], ["O", "8d", 0.2261, 0.5557, 0.8645]], "relaxed_in": "r²SCAN", "starting_structure": "a guess, made by putting other elements into another crystal's structure, and relaxing or resizing it with learned potentials"}, "ground_state": {"method": "r²SCAN", "program": "our DFT code", "energy_above_hull_meV_per_atom": 0, "magnetic_order": "none"}, "notes_on_the_results": {"notes": ["Charges from +2 to 0 were calculated, in a supercell of 104 atoms whose images lie 8.9 Å apart. There, at one mean-value k-point, away from Γ, VASP relaxed eight defect structures with PBEsol, and then, with r²SCAN, the best at each charge that the defect held. A relaxation stops, often at its first step in the second functional, once it is predicted to gain under 4 meV more in the first or 8 meV in the second, and that gain is counted. One that runs out of steps may have up to 50 meV left. The size correction (after Kumagai and Oba) uses a static permittivity of 11.3 to 15.3 by axis. Of three sites it is on the one that is lowest at a charge of +2, by 0.15 and 1.08 eV in PBEsol. Its other charges were started only there, and on another site its levels may differ. Of the six sites that O has, only three were calculated.", "Aligned by the mean electrostatic potential, HSE06's valence-band top lies 0.72 eV below r²SCAN's, and its conduction-band bottom 0.29 eV above r²SCAN's, whose gap is 3.99 eV with the supercell's settings. Unless it is said below, a deep level stays put while those edges move, so its depth changes by that edge's shift.", "At a charge of +2, its 4 nearest Y (at first 2.20 to 2.29 Å away) move about 0.2 Å outwards. At a charge of +1, with one unpaired electron and 75% of the atoms' spin on four Y, its 4 nearest Y (at first 2.20 to 2.29 Å away) move about 0.1 Å outwards. At a charge of 0, its 4 nearest Y (at first 2.20 to 2.29 Å away) move by under 0.05 Å on average.", "At a charge of +1 the defect can capture a hole from the valence-band top, which frees 3.18 eV. The atoms then move, by 3.4 amu^½ Å in mass-weighted distance, and give 1.16 eV to phonons, so the emission peaks at 2.02 eV. Of that relaxation, 0.25 eV is the correction for the cell's size, mostly for the ions' polarisation beyond it. The motion and its forces are only those within the cell. By the forces that set off that motion, the phonons' mean energy is 50 meV, and so the Huang–Rhys factor is 23. That makes the band 0.57 eV wide at half its height in the cold, and 0.66 eV at 300 K. The two states' parabolas cross 0.88 eV up, which is the classical barrier to capture without light. Any error in HSE06's gap passes into these energies. Stiff modes rule the phonons' mean energy, so the Huang–Rhys factor is a lower bound. The hole is taken from its band's edge, though by this method it first traps itself in this crystal, by 0.85 eV, which would lower the zero-phonon line by as much. In our tests in GaN, this method's emission peaks were 0.15 to 0.9 eV too low.", "No run was made at a negative charge, since the search stops where PBEsol shows no level of the defect's own for more electrons, so such a state isn't ruled out.", "O₂ is taken as no richer than at 1000 K and 1 bar, and all else is at 0 K. With the Fermi level less than 1.62 eV above the valence-band top its energy is below zero, so it would form until it had pushed the Fermi level back.", "HSE06 often makes so wide a gap too narrow, by a few tenths of an eV or, in the widest, by over 2 eV, so levels may lie further from one edge or both than is given, and one just inside the true gap may be missed. The edges' error also passes into the formation energies of charged states, and of those with a shallow or localised carrier."]}, "run_times": {"this_property": ["Our DFT code, r²SCAN single point (52 atoms, 16 k-points): 28 s on 4 vCPUs (Intel Xeon).", "Our DFT code, HSE06 single point with band energies (52 atoms, 12 k-points, bands at 1 k-point): 2.0 min on 32 vCPUs (AMD EPYC).", "Our DFT code, r²SCAN single point with band energies (52 atoms, 24 k-points, bands at 4 k-points): 14 s on 16 vCPUs (AMD EPYC).", "Our DFT code, r²SCAN DFPT Γ-point phonons, permittivity and Born charges with their ground state (52 atoms, 16 k-points, further k-points of its own for the field's response): 5.3 min on 16 vCPUs (Intel Xeon).", "pydefect, finite-size charge corrections, 10 runs: 2 to 4 s each on 4 vCPUs, summing to 26 s.", "Its runs, timed or not, include those on the perfect crystal, and any on an element, but not those behind its hull of competing phases."]}}